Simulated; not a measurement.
{"formula": "Te2O3F2", "space_group": "P-1", "property": "point defect", "of": {"defect": "interstitial H"}, "method": {"name": "r²SCAN+rVV10 supercell at one k-point, searched from several starting structures in PBEsol, corrected for its size, and set against HSE06's band edges", "program": "VASP 6.6.1, with our DFT code for the band edges and the permittivity, and pydefect 0.10.1 for the correction", "known_error": "This sort of defect wasn't checked systematically, but donors' levels deeper than 0.1 eV were 0.4 eV from measured ones on average, and anion vacancies' 0.6 eV; formation energies were 0.5 eV off for Schottky and Frenkel pairs, nearly all in halides, and a like calculation of neutral oxygen vacancies was 0.8 eV off."}, "notes": ["Charges from +1 to −1 were calculated, in a supercell of 70 atoms whose images lie 9.9 Å apart. There, at one mean-value k-point, away from Γ, VASP relaxed 14 defect structures with PBEsol, and then, with r²SCAN+rVV10, the best at each charge that the defect held. A relaxation stops, often at its first step in the second functional, once it is predicted to gain under 4 meV more in the first or 8 meV in the second, and that gain is counted. One that runs out of steps may have up to 50 meV left. The size correction (after Kumagai and Oba) uses a static permittivity of 8 to 21 by axis.", "The remaining notes are on the crystal's structure and ground state.", "The gap in r²SCAN+rVV10 is typically 20 to 30% too narrow, by our tests."], "caution": "Some of these results are doubtful; see the notes after them.", "values": {"host_band_gap_eV": 4.66, "stable_charges": [1, 0, -1], "transition_levels": [{"charges": "+1/0", "above_valence_band_eV": 3.35, "below_conduction_band_eV": 1.31, "kind": "electron localised at the defect"}, {"charges": "0/-1", "above_valence_band_eV": null, "below_conduction_band_eV": null}], "formation_energy_with_fermi_level_at_valence_band_top_eV": {"+1": -2.07, "0": 1.28, "-1": 5.05}, "formation_energy_with_fermi_level_in_mid_gap_eV": 0.26, "growth_for_these_energies": {"favours_the_defect": "most", "chemical_potentials_from_elements_at_0_K_eV": {"H": -0.74}, "in_equilibrium_with": ["elemental Te", "solid H₂O from the Materials Project", "solid H₂Te₂O₃F₄ from the Materials Project"]}, "unpaired_electrons": {"+1": 0, "0": 1, "-1": 0}, "capture_of_a_carrier": {"charge_before": 0, "captures": "hole", "zero_phonon_line_eV": 3.35, "relaxation_energy_eV": 1.93, "mean_phonon_energy_meV": 41, "huang_rhys_factor": 47.0, "classical_barrier_to_nonradiative_capture_eV": 0.26, "emission_peak_if_radiative_eV": 1.42, "emission_width_at_300_K_eV": 0.82}}, "structure": {"cell": {"a": 5.073, "b": 6.225, "c": 6.821, "alpha": 98.32, "beta": 110.6, "gamma": 92.58}, "sites": [["Te", "2i", 0.1189, 0.4026, 0.2151], ["Te", "2i", 0.364, 0.0279, 0.7552], ["O", "2i", 0.0104, 0.8726, 0.7044], ["O", "2i", 0.14, 0.6838, 0.0665], ["O", "2i", 0.3874, 0.1504, 0.0699], ["F", "2i", 0.1762, 0.4606, 0.708], ["F", "2i", 0.3897, 0.8019, 0.5224]], "relaxed_in": "r²SCAN+rVV10", "starting_structure": "a calculated one from the Materials Project"}, "ground_state": {"method": "r²SCAN+rVV10", "program": "our DFT code", "energy_above_hull_meV_per_atom": 0, "magnetic_order": "none"}, "notes_on_the_results": {"notes": ["Aligned by the mean electrostatic potential, HSE06's valence-band top lies 0.54 eV below r²SCAN+rVV10's, and its conduction-band bottom 0.32 eV above r²SCAN+rVV10's, whose gap is 3.80 eV with the supercell's settings. These values leave out spin–orbit coupling, which narrows the ground state's gap by 0.06 eV. Unless it is said below, a deep level stays put while those edges move, so its depth changes by that edge's shift.", "At the level (+1/0) the electron is localised on a single Te (one with 1 F and 4 O neighbours). Its energy is taken from the orbital that it fills, in the distorted cell with that orbital empty, since r²SCAN would spread it out, and moves with the conduction-band bottom from r²SCAN to HSE06. The level (0/−1) isn't settled, since if the localised electron comes out too deep, it comes out too near the conduction band. The crossing (+1/−1) doesn't depend on that, and lies 3.56 eV above the valence-band top.", "At a charge of +1, it has 1 O at 0.99 Å. At a charge of −1, it has 1 Te at 1.65 Å and 1 O at 1.95 Å, and one F atom has moved 1.1 Å away from it. At a charge of 0 the defect has the localised electron. 57% of its orbital is on one Te, with 18% on one F nearby. The Te's bond to F, of 1.94 Å, lengthens by 0.26 Å, and its 4 bonds to O, of 1.96 to 2.34 Å, lengthen by between 0.03 and 0.64 Å. The Te moves 0.36 Å relative to those neighbours. A bond breaks between one O and one Te, which part from 2.34 to 2.98 Å.", "From H₂ gas at 1000 K and 1 bar, whatever else that would form, H⁺ costs −2.10 eV with the Fermi level at the valence-band top.", "At a charge of 0 the defect can capture a hole from the valence-band top, which frees 3.35 eV. The atoms then move, by 7.0 amu^½ Å in mass-weighted distance, and give 1.93 eV to phonons, so the emission peaks at 1.42 eV. Of that relaxation, 0.35 eV is the correction for the cell's size, mostly for the ions' polarisation beyond it. The motion and its forces are only those within the cell. By the forces that set off that motion, the phonons' mean energy is 41 meV, and so the Huang–Rhys factor is 47. That makes the band 0.66 eV wide at half its height in the cold, and 0.82 eV at 300 K. The two states' parabolas cross 0.26 eV up, which is the classical barrier to capture without light. Any error in HSE06's gap passes into these energies. Stiff modes rule the phonons' mean energy, so the Huang–Rhys factor is a lower bound. The hole is taken from its band's edge, though by this method it first traps itself in this crystal, by 0.60 eV, which would lower the zero-phonon line by as much. In our tests in GaN, this method's emission peaks were 0.15 to 0.9 eV too low.", "By this method an electron also traps itself in the perfect crystal, by 0.79 eV, so no more than the rest of its depth binds it to the defect.", "These numbers aren't settled, and are only for information. Counted from the valence-band top, the runs put the level (0/−1) at 3.77 eV.", "F₂, H₂ and O₂ are taken as no richer than at 1000 K and 1 bar, and all else is at 0 K. Steam and hydrogen's other gaseous compounds are counted only as solids at 0 K, so in a crystal that hydrogen reduces easily the true formation energy is higher. With the Fermi level less than 2.07 eV above the valence-band top its energy is below zero, so it would form until it had pushed the Fermi level back.", "The charge 0 is stable by only 0.21 eV, which is within this method's error, so it may not be stable at all. Only its likeliest places were calculated, so a lower one may have been missed. Only the nearest neighbours are listed, so longer bonds may be left out. HSE06 often makes so wide a gap too narrow, by a few tenths of an eV or, in the widest, by over 2 eV, so levels may lie further from one edge or both than is given, and one just inside the true gap may be missed. The edges' error also passes into the formation energies of charged states, and of those with a shallow or localised carrier."]}, "run_times": {"this_property": ["Our DFT code, r²SCAN single point (14 atoms, 48 k-points): 10 s on 4 vCPUs (AMD EPYC).", "Our DFT code, r²SCAN single point (14 atoms, 210 k-points): 9 s on 16 vCPUs (AMD EPYC).", "Our DFT code, r²SCAN single point with band energies, 2 runs (14 atoms): 8 s (112 k-points, bands at 4 k-points) and 11 s (48 k-points, bands at 179 k-points) on 16 vCPUs (AMD EPYC).", "Our DFT code, r²SCAN single point with band energies, 2 runs (14 atoms, 48 k-points): 11 s (bands at 15 k-points) and 12 s (bands at 38 k-points) on 4 vCPUs (AMD EPYC).", "Our DFT code, HSE06 single point with band energies (14 atoms, 36 k-points, bands at 6 k-points): 83 s on 16 vCPUs (AMD EPYC).", "Our DFT code, r²SCAN DFPT Γ-point phonons, permittivity and Born charges with their ground state (14 atoms, 48 k-points, further k-points of its own for the field's response): 34 s on 16 vCPUs (AMD EPYC).", "pydefect, finite-size charge corrections, 21 runs: 2 to 4 s each on 4 vCPUs, summing to 54 s.", "Its runs, timed or not, include those on the perfect crystal, and any on an element, but not those behind its hull of competing phases."]}}